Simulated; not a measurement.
{"formula": "K2Na3SiP3", "space_group": "Pnma", "property": "surface energy and band edges", "of": {"face": "(1 0 0)", "termination": "K, with Na at 0.70 Å beneath it as cut"}, "method": {"name": "r²SCAN+rVV10 on a slab, with HSE06 for the band edges that are marked so", "program": "dft", "known_error": "In our tests on ten faces, ionisation energies were on average 0.4 eV off in HSE06 and 0.8 in r²SCAN, and up to 1.1 and 1.7 too low (MgO), and seven faces' affinities 0.3 and 0.4 eV off on average, and up to 0.9 and 1.2; the surface energy is untested."}, "notes": ["The slab is bare and stoichiometric. A learned potential (PET-OMat) chose its cut and starting positions, from which r²SCAN+rVV10 relaxed it, with its middle held. A reconstruction may have been missed."], "caution": "The crystal's structure or ground state is in some doubt; see the notes after the results.", "values": {"surface_energy_J_per_m2": 0.43, "ionisation_energy_eV": 2.56, "electron_affinity_eV": 1.49, "ionisation_energy_hse06_eV": 2.79, "electron_affinity_hse06_eV": 1.27, "gap_at_face_eV": 1.07, "tensile_surface_stress_averaged_over_directions_N_per_m": 0.5, "outer_atoms_move_out_from_slab_middle_A": {"K": -0.37}}, "structure": {"cell": {"a": 14.48, "b": 4.707, "c": 13.172}, "sites": [["K", "4c", 0.0104, 0.25, 0.1401], ["K", "4c", 0.3038, 0.25, 0.5582], ["Na", "4c", 0.059, 0.25, 0.4291], ["Na", "4c", 0.0868, 0.25, 0.6795], ["Na", "4c", 0.2568, 0.25, 0.2664], ["Si", "4c", 0.2967, 0.25, 0.9143], ["P", "4c", 0.1477, 0.25, 0.8918], ["P", "4c", 0.3573, 0.25, 0.0664], ["P", "4c", 0.3889, 0.25, 0.7847]], "relaxed_in": "r²SCAN+rVV10", "starting_structure": "a measured one from the Crystallography Open Database", "slab": {"atoms": 72, "thickness_A": 29.0, "surface_cell": {"a": 4.71, "b": 13.17, "gamma": 90.0}}}, "ground_state": {"method": "r²SCAN+rVV10", "program": "dft", "energy_above_hull_meV_per_atom": 0, "magnetic_order": "none"}, "notes_on_the_results": {"notes": ["The cut breaks 6.5 K–P (3.31 Å) and 6.5 Na–P (2.90 to 2.92 Å) bonds per nm², for the two new faces together.", "The remaining notes are on the crystal's structure and ground state.", "At its size, the gap in r²SCAN+rVV10 is typically 20 to 40% too narrow, by our tests, and can be under half the real one."]}, "run_times": {"this_property": ["The learned potential PET-OMat, first guess at the structure, which DFT may not use (36 atoms): 12 s on 4 vCPUs (AMD EPYC).", "The learned potential PET-OMat, screening and relaxations of candidate slabs, 4 runs: from 2.8 min (at most 128 atoms, 1 face) to 8.1 min (at most 128 atoms, 12 faces) on 16 vCPUs (AMD EPYC), summing to 21 min.", "r²SCAN+rVV10 relaxation in a fixed cell, 7 runs (cell with vacuum): from 26 s (36 atoms, 8 k-points, 5 steps) to 2.2 min (108 atoms, 10 k-points, 5 steps) on 16 vCPUs (Intel Xeon), summing to 8.7 min.", "r²SCAN+rVV10 single point, 12 runs: from 15 s (36 atoms, 10 k-points, cell with vacuum) to 96 s (108 atoms, 12 k-points, cell with vacuum) on 16 vCPUs (Intel Xeon), summing to 7.7 min.", "r²SCAN+rVV10 single point (36 atoms, 3 k-points, cell with vacuum): 22 s on 4 vCPUs (Intel Xeon).", "r²SCAN+rVV10 single point with band energies, 5 runs: from 10 s (36 atoms, 12 k-points, bands at 1 k-point) to 3.6 min (108 atoms, 12 k-points, bands at 13 k-points, cell with vacuum) on 16 vCPUs, summing to 8.2 min.", "HSE06 single point with band energies (36 atoms, 6 k-points, bands at 2 k-points): 35 s on 32 vCPUs (Intel Xeon).", "HSE06 single point, 3 runs (cell with vacuum): from 26 s (36 atoms, 3 k-points) to 5.6 min (72 atoms, 4 k-points) on 16 vCPUs (Intel Xeon), summing to 11 min.", "Together these used 15 vCPU-hours.", "These runs were for 4 cuts of its faces together."]}}